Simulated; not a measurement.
{"formula": "La3Mg2Au3In", "space_group": "Amm2", "property": "Mössbauer parameters", "of": {"nucleus": "197Au"}, "method": {"name": "r²SCAN", "program": "dft", "known_error": "Those of linear gold(I) were 11 to 38% too small, and those of square-planar gold(III) up to 1.9 mm/s off, most of all where the measured one is near zero."}, "notes": ["Spin–orbit coupling is left out, which can move the gradients at and beside Au and In. In our tests it moved some heavy elements' by next to nothing, and Bi's in Bi₂Se₃ by over half.", "The line was fitted to shifts from −1.47 to +2.45 mm/s, so one outside that range may be further off."], "values": {"sites": {"Au1": {"isomer_shift_mm_per_s": null, "quadrupole_splitting_mm_per_s": 0.65, "Vzz_1e21_V_per_m2": 5.65, "asymmetry": 0.71, "Vzz_axis": "along a"}, "Au2": {"isomer_shift_mm_per_s": null, "quadrupole_splitting_mm_per_s": 3.51, "Vzz_1e21_V_per_m2": 32.8, "asymmetry": 0.19, "Vzz_axis": "along a"}}}, "structure": {"cell": {"a": 4.214, "b": 13.612, "c": 7.96}, "sites": [["La", "2a", 0, 0, 0], ["La", "4d", 0, 0.2052, 0.371], ["Mg", "4e", 0.5, 0.1189, 0.698], ["Au", "2a", 0, 0, 0.5971], ["Au", "4e", 0.5, 0.17, 0.0724], ["In", "2b", 0.5, 0, 0.3397]], "relaxed_in": "r²SCAN", "starting_structure": "a calculated one, made by putting other elements into a structure from the Materials Project or the Crystallography Open Database and relaxing it with the learned potential PET-OMat"}, "ground_state": {"method": "r²SCAN", "program": "dft", "energy_above_hull_meV_per_atom": 0, "magnetic_order": "none"}, "notes_on_the_results": {"notes": ["The parameters are for atoms at rest. Velocities are for the γ ray of 77.3 keV. The splitting has the sign of eQVzz, for the ground level's tabulated quadrupole moment Q of +547 mb (Stone, IAEA, INDC(NDS)-0833, 2021). A site's number counts its element's sites in the structure's order.", "At Au1 the isomer shift comes out as +5.49 mm/s.", "At Au2 the isomer shift comes out as +6.76 mm/s.", "By Löwdin's projections in the DFT code, Au1's d orbitals hold 9.68 electrons, and dxy + dx²−y² − (dxz + dyz)/2 − dz² is −0.02, with z along the axis of Vzz; Au2's d orbitals hold 9.58 electrons, and dxy + dx²−y² − (dxz + dyz)/2 − dz² is +0.02, with z along the axis of Vzz. These counts move charge from anions to cations, so they compare only between sites with like neighbours, and to about 0.03 electron. A positive imbalance makes Vzz more positive, but uneven p orbitals, which aren't counted, often outweigh it.", "The isomer shift is against a source in Pt, from the density at the nucleus by a straight line that is fitted to the measured shifts of 12 sites. It misses those by nearly a fifth of their range, so the shift isn't given as a value."]}, "run_times": {"this_property": ["r²SCAN single point with electric field gradients (9 atoms, 1,792 k-points): 99 s on 16 vCPUs (Intel Xeon).", "r²SCAN single point with electric field gradients on a coarser k-mesh as a check (9 atoms, 832 k-points): 64 s on 4 vCPUs (Intel Xeon).", "r²SCAN single point (9 atoms, 384 k-points): 72 s on 4 vCPUs (AMD EPYC).", "Together these used 35 vCPU-minutes."]}}